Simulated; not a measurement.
{"formula": "U3HfZr2N6", "space_group": "C2/m", "property": "relaxed structure and formation energy", "method": {"name": "r²SCAN", "program": "dft", "known_error": "On compounds of Pa to Cm in our tests, with or without rVV10, it missed over 50 measured formation enthalpies by 0.07 to 0.08 eV per atom and 147 volumes by 2.2% on average. Its competing phases and elements may have used any of our builds. Put on one zero, their energies agreed within 0.13 meV per atom in nine of ten, but about one magnetic run in fifty ended in another state."}, "notes": ["A learned potential took the relaxation's first steps, and DFT finished it. No distortion of lower symmetry was looked for, except any that an order of spins or orbitals brings, so the crystal may be unstable against one.", "The values with spin–orbit coupling rest on a further run, with no atom moved and the spins started along c. All the others leave it out. With Pa to Cm we haven't tested the coupling's effect on the formation energy against measurement, and it can differ much between functionals and between programs.", "The hull is built from a list of measured and predicted phases of these elements, in the same method. Most of those were relaxed by a learned potential and then loosely by DFT, which in a few left the potential's cell as it was.", "In our tests the cohesive energies of 22 transition metals missed by 0.4 eV per atom on average, and a compound carries its elements' errors in proportion.", "In our tests the cohesive energies of Th to Cm missed by up to 1 eV per atom.", "The states at the Fermi level are averaged over about 0.1 eV.", "A label such as U1 counts that element's sites, in the structure's order.", "Our list of phases has no other structure of this formula, so none was compared.", "A partly filled 5f shell has several states in r²SCAN, and a calculation can end in one that is up to 0.1 eV per atom above the lowest, with another gap and another ranking of the magnetic orders. In our tests, r²SCAN's volumes for metals with moments on uranium ran from 4% too small to 7% too large. In our tests against measurement, r²SCAN bound U₂N₃ too strongly, by 0.12 to 0.15 eV per atom, though it had UN's formation energy right.", "The moments on uranium are the spins alone, without the orbital moment, which opposes the spin and is usually as large or larger. The real moments on uranium, and their order, may be quite different, and in many such metals they vanish.", "Uranium has no stable isotope, so this crystal is radioactive.", "DFT can miss strong correlation in the 5f bands of uranium, so the real states at the Fermi level may be quite different.", "r²SCAN can give a metal moments that are too large, or that the real one lacks, and can choose the wrong order."], "structure": {"cell": {"a": 5.678, "b": 9.834, "c": 6.007, "beta": 108.36}, "sites": [["U", "2a", 0, 0, 0], ["U", "4g", 0, 0.3328, 0], ["Hf", "2d", 0, 0.5, 0.5], ["Zr", "4h", 0, 0.1666, 0.5], ["N", "4i", 0.2455, 0, 0.7222], ["N", "8j", 0.2381, 0.3357, 0.7216]], "relaxed_in": "r²SCAN", "before_relaxation": {"source": "a calculated one from the Alexandria database", "space_group": "C2/m", "cell": {"a": 5.736, "b": 9.939, "c": 5.887, "beta": 108.93}, "sites": [["U", "2a", 0, 0, 0], ["U", "4g", 0, 0.3322, 0], ["Hf", "2d", 0, 0.5, 0.5], ["Zr", "4h", 0, 0.1665, 0.5], ["N", "4i", 0.2515, 0, 0.7345], ["N", "8j", 0.241, 0.3365, 0.7329]]}}, "values": {"formation_energy_eV_per_atom": -1.787, "energy_above_hull_meV_per_atom": 1, "cohesive_energy_eV_per_atom": 7.03, "band_gap_eV": 0.0, "states_at_fermi_level_per_eV_per_atom": 0.36, "unenhanced_sommerfeld_coefficient_mJ_per_K2_per_mol_of_atoms": 0.85, "density_g_per_cm3": 12.09, "volume_Å3_per_atom": 13.26, "magnetic_order": "ferromagnetic", "kind_of_order_is_decided_in_this_method": true, "net_moment_μB_per_formula_unit": 6.46, "formation_energy_with_spin_orbit_eV_per_atom": -1.796, "band_gap_with_spin_orbit_eV": 0.0, "states_at_fermi_level_with_spin_orbit_per_eV_per_atom": 0.41, "dimensions_of_bonding": 3, "is_polar": false, "nearest_neighbours_Å": {"Hf–N": 2.25, "Zr–N": 2.29, "U–N": 2.46}, "neighbours": {"U1": "6 N (4 at 2.46 and 2 at 2.49 Å), 6 U (2 at 3.27 and 4 at 3.28 Å), 4 Zr at 3.42 Å and 2 Hf at 3.42 Å [UN₆ octahedron, angles 82 to 98°]", "U2": "6 N (4 at 2.46 and 2 at 2.49 Å), 6 U (3 at 3.27, 2 at 3.28 and 1 at 3.29 Å), 4 Zr at 3.42 Å and 2 Hf at 3.42 Å [UN₆ octahedron, angles 82 to 97°]", "Hf": "6 N at 2.25 Å, 6 Zr at 3.28 Å and 6 U at 3.42 Å [HfN₆ octahedron]", "Zr": "6 N at 2.29 Å, 3 Zr at 3.28 Å, 3 Hf at 3.28 Å and 6 U at 3.42 Å [ZrN₆ octahedron]", "N1": "1 Hf at 2.25 Å, 2 Zr at 2.29 Å and 3 U (2 at 2.46 and 1 at 2.49 Å)", "N2": "1 Hf at 2.25 Å, 2 Zr at 2.29 Å and 3 U (2 at 2.46 and 1 at 2.49 Å)"}, "lowest_mixture_of_other_formulas": [{"formula": "UZrN2", "space_group": "R-3m", "share_of_atoms": 0.667, "formation_energy_eV_per_atom": -1.786, "structure_is_from": "the Materials Project"}, {"formula": "UHfN2", "space_group": "R-3m", "share_of_atoms": 0.333, "formation_energy_eV_per_atom": -1.792, "structure_is_from": "the Materials Project"}], "energy_above_that_mixture_meV_per_atom": 1}, "notes_on_the_results": {"notes": ["Through its 6 N, each U shares edges with 6 U, 2 Hf and 4 Zr, and corners with 2 Hf and 4 Zr. Through its 6 N, Hf shares edges with 6 U and 6 Zr, and corners with 6 U. Through its 6 N, Zr shares edges with 6 U, 3 Hf and 3 Zr, and corners with 6 U.", "The formation energy is relative to α-U, hcp Hf, ω-Zr (lower in r²SCAN than its usual form) and N₂ molecules."]}, "run_times": {"relaxation_and_ground_state": ["The learned potential PET-OMat, first guess at the structure, which DFT may not use (12 atoms): 10 s on 4 vCPUs (Intel Xeon).", "r²SCAN single point, 2 runs (12 atoms): 15 s (63 k-points, spin-polarised) and 24 s (200 k-points, light settings) on 4 vCPUs (Intel Xeon).", "r²SCAN single point, 22 runs (spin-polarised): from 11 s (12 atoms, 216 k-points, light settings) to 94 s (24 atoms, 324 k-points) on 16 vCPUs, summing to 13 min.", "r²SCAN relaxation, 6 runs (spin-polarised): from 3.5 min (12 atoms, 256 k-points, 8 steps) to 23 min (24 atoms, 315 k-points, 6 steps) on 16 vCPUs, summing to 60 min.", "r²SCAN single point with band energies (12 atoms, 648 k-points, bands at 398 k-points, spin-polarised): 32 s on 16 vCPUs (AMD EPYC).", "r²SCAN single point with density of states (12 atoms, 5×5×5 k-mesh, 10×10×10 k-mesh for the density of states, spin-polarised): 27 s on 16 vCPUs (Intel Xeon).", "r²SCAN+SOC single point with density of states (12 atoms, 5×5×5 k-mesh, 10×10×10 k-mesh for the density of states): 92 s on 16 vCPUs (Intel Xeon).", "Together these used 20 vCPU-hours."]}}